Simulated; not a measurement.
{"formula": "Rh2CrGa", "space_group": "P4/mmm", "property": "altermagnetism and spin splitting", "method": {"name": "r²SCAN", "program": "dft", "known_error": "Its classing of a given order agreed with a second analysis for all 137 antiferromagnets in our tests, so it is as sure as the calculated order and structure."}, "notes": ["The remaining notes are on the crystal's structure and ground state.", "r²SCAN puts the magnetic metals Cr, Fe and Co too low in energy beside many of their compounds, so one that has been made can seem unstable, most of all where that element is among its competing phases.", "r²SCAN can give a metal moments that are too large, or that the real one lacks, and can choose the wrong order."], "values": {"is_altermagnet": false, "largest_spin_moment_within_a_sphere_μB": 3.11}, "structure": {"cell": {"a": 4.219, "c": 3.071}, "sites": [["Rh", "2e", 0, 0.5, 0.5], ["Cr", "1a", 0, 0, 0], ["Ga", "1c", 0.5, 0.5, 0]], "relaxed_in": "r²SCAN", "starting_structure": "a calculated one from the Open Quantum Materials Database"}, "ground_state": {"method": "r²SCAN", "program": "dft", "energy_above_hull_meV_per_atom": 9, "magnetic_order": "antiferromagnetic"}, "notes_on_the_results": {"notes": ["In the calculated order, spins are opposed in all of the Cr–Cr pairs at 3.07 Å and in all at 4.22 Å. The real crystal's pattern can be another.", "It isn't an altermagnet, since a translation takes one spin's atoms to the other's, which makes the two spins' bands the same at every k-point. None of the orders that were searched is one.", "The remaining notes are on the crystal's structure and ground state.", "The crystal lies 9 meV per atom above another structure of this formula, one from the Materials Project in space group Fm-3m."]}}